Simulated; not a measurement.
{"formula": "Ta2Pd3Se8", "space_group": "Pbam", "property": "self-trapping of a carrier as a small polaron", "of": {"carrier": "electron"}, "method": {"name": "r²SCAN supercell at one k-point, searched from several distortions in PBEsol, with the carrier's self-interaction avoided by taking its energy from an orbital of the distorted, neutral cell and its forces from a run with a twentieth of it", "program": "VASP 6.6.1, with our DFT code for the permittivities", "known_error": "In 34 cases in oxides and halides, of which only three were free holes, it agreed with measurement on whether a carrier traps itself."}, "notes": ["A starting distortion around a single atom was calculated for Pd and Ta, and for no other element.", "Only a few of the crystal's bonds and sites were distorted, so a trap elsewhere isn't ruled out.", "The values leave out spin–orbit coupling."], "values": {"trapping_energy_eV": 0.0}, "structure": {"cell": {"a": 11.053, "b": 15.456, "c": 3.583}, "sites": [["Pd", "2a", 0, 0, 0], ["Pd", "4g", 0.1406, 0.2782, 0], ["Ta", "4h", 0.2007, 0.8769, 0.5], ["Se", "4g", 0.0322, 0.8434, 0], ["Se", "4g", 0.2223, 0.9996, 0], ["Se", "4h", 0.0679, 0.3759, 0.5], ["Se", "4h", 0.2334, 0.7134, 0.5]], "relaxed_in": "r²SCAN", "starting_structure": "a calculated one from the Materials Project"}, "ground_state": {"method": "r²SCAN", "program": "our DFT code", "energy_above_hull_meV_per_atom": 0, "magnetic_order": "none"}, "notes_on_the_results": {"notes": ["The supercell has 78 atoms, and its images lie 10.7 Å apart. In that cell, at one mean-value k-point, away from Γ, VASP relaxed four starting distortions with PBEsol, in which none bound the electron, and then the likeliest of them with r²SCAN. In r²SCAN, at that k-point, the undistorted cell's lowest empty orbital is 49% on Pd, 40% on Se and 11% on Ta, counting only what lies within spheres about the atoms, which would miss much of it if it is s-like.", "No self-trapped electron was found. From the likeliest starting structure it spread too far to count as localised in both functionals, even when the forces that it exerts on the atoms were artificially increased. So the trapping energy is given as 0. A large polaron, wider than the cell, isn't ruled out.", "The remaining notes are on the crystal's structure and ground state.", "At its size, the gap in r²SCAN is typically 20 to 40% too narrow, by our tests, and can be under half the real one."]}, "run_times": {"this_property": ["Our DFT code, r²SCAN single point (26 atoms, 20 k-points): 28 s on 4 vCPUs (AMD EPYC).", "Our DFT code, r²SCAN DFPT Γ-point phonons, permittivity and Born charges with their ground state (26 atoms, 40 k-points, 144-point k-mesh for the density and further k-points of its own for the field's response): 18 s on one H100 GPU.", "pydefect, finite-size charge corrections: 2 s on 4 vCPUs (Intel Xeon)."]}}